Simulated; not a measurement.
{"formula": "Ti6SnBi", "space_group": "Pm-3", "property": "Bader charges", "method": {"name": "r²SCAN, with Bader's analysis of the density", "program": "our DFT code", "known_error": "In our tests on over 100 crystals, our DFT code's and VASP's mean charges of an element differed by 0.01 e in the median, and by about 0.3 e at most, in perchlorates, where our DFT code's match a calculation with all the electrons."}, "notes": ["A Bader charge is not an oxidation state: in a salt it's usually smaller, and in an alloy it also counts how the atoms share the space.", "Our own script averages the atoms' charges, and gives any maximum of the density on a bond between two like atoms of a non-metal or metalloid to those atoms.", "Electrons between the atoms, as in an electride, count as an atom's unless the density has a maximum there.", "The values leave out spin–orbit coupling.", "The remaining notes are on the crystal's structure and ground state.", "r²SCAN can give a metal moments that are too large, or that the real one lacks, and can choose the wrong order."], "values": {"mean_charges_e": {"Ti": 0.57, "Sn": -1.77, "Bi": -1.63}, "mean_basin_volumes_Å3": {"Ti": 14.9, "Sn": 28.9, "Bi": 30.1}}, "structure": {"cell": {"a": 5.292}, "sites": [["Ti", "6f", 0.2454, 0, 0.5], ["Sn", "1a", 0, 0, 0], ["Bi", "1b", 0.5, 0.5, 0.5]], "relaxed_in": "r²SCAN", "starting_structure": "a calculated one from the Open Quantum Materials Database"}, "ground_state": {"method": "r²SCAN", "program": "our DFT code", "energy_above_hull_meV_per_atom": 3, "magnetic_order": "ferromagnetic"}, "run_times": {"this_property": ["Our DFT code, r²SCAN single point with Bader charges (8 atoms, 864 k-points, spin-polarised): 82 s on 4 vCPUs (AMD EPYC)."]}}